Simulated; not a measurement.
{"formula": "Zr4CSb2N", "space_group": "P-3m1", "property": "Mössbauer parameters", "of": {"nucleus": "121Sb"}, "method": {"name": "r²SCAN", "program": "dft", "known_error": "In our tests its isomer shifts missed 16 measured ones by 0.5 mm/s on average, and its quadrupole couplings missed 83 measured ones of various elements, three of them Sb's, by 10% in the median."}, "notes": ["The parameters are for atoms at rest. Velocities are for the γ ray of 37.13 keV. The coupling is eQVzz, for the ground level's tabulated quadrupole moment Q of −543 mb (Stone, IAEA, INDC(NDS)-0833, 2021).", "The isomer shift is against InSb, from the density at the nucleus by a straight line that is fitted to the measured shifts of 16 sites. In our tests that line put InSb itself at +0.47 mm/s, and not at zero. How well it ranks similar crystals hasn't been tested.", "Spin–orbit coupling is left out, which can move the gradients at and beside Sb. In our tests it moved some heavy elements' by next to nothing, and Bi's in Bi₂Se₃ by over half."], "values": {"sites": {"Sb": {"isomer_shift_mm_per_s": 0.64, "quadrupole_coupling_mm_per_s": 6.86, "Vzz_1e21_V_per_m2": -15.7, "asymmetry": 0, "Vzz_axis": "along c"}}}, "structure": {"cell": {"a": 3.478, "c": 13.565}, "sites": [["Zr", "2d", "1/3", "2/3", 0.0897], ["Zr", "2d", "1/3", "2/3", 0.4155], ["C", "1a", 0, 0, 0], ["Sb", "2d", "1/3", "2/3", 0.7458], ["N", "1b", 0, 0, 0.5]], "relaxed_in": "r²SCAN", "starting_structure": "a calculated one from the Open Quantum Materials Database"}, "ground_state": {"method": "r²SCAN", "program": "dft", "energy_above_hull_meV_per_atom": 98, "magnetic_order": "none"}, "notes_on_the_results": {"notes": ["By Löwdin's projections, Sb's valence shell holds 1.57 s and 3.65 p electrons, of which the p orbital along the axis of Vzz holds 1.33 electrons, and the two across it 1.16 each on average. These counts move charge from anions to cations, so they compare only between sites with like neighbours, and to about 0.03 electron. In our tests an imbalance of under 0.2 electron followed the gradient poorly. In a few test crystals an s electron was worth about −19 mm/s of shift, and a p electron +1."]}, "run_times": {"this_property": ["r²SCAN single point with electric field gradients, 2 runs (8 atoms): 8 s (1,620 k-points) and 13 s (3,174 k-points) on 16 vCPUs (AMD EPYC).", "r²SCAN single point (8 atoms, 784 k-points): 22 s on 4 vCPUs (AMD EPYC).", "Together these used 7.1 vCPU-minutes."]}}